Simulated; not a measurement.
{"formula": "PbSe", "space_group": "Fm-3m", "property": "the elastic constants, and the bulk, shear and Young's moduli", "method": {"name": "small strains, starting from the crystal as relaxed in r²SCAN+D3", "program": "our DFT code", "run_in": "r²SCAN+D3", "as_run": ["Our DFT code strained the relaxed crystal, in r²SCAN+D3."], "in_general": "The cell is strained slightly along each independent direction, its atoms are relaxed, and the elastic constants are read from the stresses, in the ground state's own method and magnetic order. The moduli are Hill's means for a dense polycrystal at 0 K. They say how a perfect crystal gives at first, and nothing of when it yields or breaks. Our DFT code, VASP or ABINIT gives the forces and stresses, and our own scripts fit the constants to them. Outside our DFT code they also relax the atoms, and they correct VASP's stress for its cutoff."}, "notes": ["Our DFT code strained the relaxed crystal, in r²SCAN+D3."], "caution": "Some of these results are doubtful; see the notes after them.", "structure": {"cell": {"a": 6.14}, "sites": [["Pb", "4a", 0, 0, 0], ["Se", "4b", 0.5, 0.5, 0.5]], "relaxed_in": "r²SCAN+D3", "starting_structure": "a measured one from the Crystallography Open Database"}, "values": {"bulk_modulus_in_GPa": 54, "shear_modulus_in_GPa": 31, "Young's_modulus_in_GPa": 77}, "notes_on_the_results": {"notes": ["Elastic constants in GPa (atoms relaxed under strains of about 1%): C₁₁ = 137, C₁₂ = 12.1, C₄₄ = 18.2.", "A polycrystal, by Hill's mean: bulk modulus 53.8 GPa, shear modulus 30.6 GPa, Young's modulus 77.2 GPa, Poisson's ratio 0.26. The crystal is so anisotropic that the mean is only a rough guide, since Reuss's and Voigt's bounds put the shear modulus between 25.4 and 35.9 GPa."]}, "run_times": {"this_calculation": ["Our DFT code, r²SCAN+D3 relaxation in a fixed cell for the elastic constants, 2 runs (2 atoms, 1,024 k-points, 1 step): 9 s each on 4 vCPUs (Intel Xeon)."]}}